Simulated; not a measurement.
{"formula": "La3GaO6", "space_group": "Cmc2_1", "property": "point defect", "of": {"defect": "interstitial Ga"}, "method": {"name": "r²SCAN supercell at one k-point, searched from several starting structures in PBEsol, relaxed in VASP, given its energies by single points in our DFT code, corrected for its size, and set against HSE06's band edges", "program": "VASP 6.6.1 for the supercells' structures, with our DFT code for their energies, our DFT code for the band edges and the permittivity, and pydefect 0.10.1 for the correction", "known_error": "This sort of defect wasn't checked systematically, but donors' levels deeper than 0.1 eV were 0.4 eV from measured ones on average, and anion vacancies' 0.6 eV; formation energies were 0.5 eV off for Schottky and Frenkel pairs, nearly all in halides, and a like calculation of neutral oxygen vacancies was 0.8 eV off. All those tests but the oxygen vacancies' had VASP's energies for the supercells, and not our DFT code's. The cells weren't relaxed again in our DFT code, which would usually change the energies only slightly. A capture's relaxation and emission peak are more sensitive to that."}, "notes": ["Charges from +3 to −3 were calculated, in a supercell of 60 atoms whose images lie 9.5 Å apart. There, at one mean-value k-point, away from Γ, VASP relaxed 33 defect structures with PBEsol, and then, with r²SCAN, the best at each charge that the defect held. A relaxation stops, often at its first step in the second functional, once it is predicted to gain under 4 meV more in the first or 8 meV in the second, and that gain is counted. One that runs out of steps may have up to 50 meV left. The size correction (after Kumagai and Oba) uses a static permittivity of 16.4 to 18.5 by axis.", "The remaining notes are on the crystal's structure and ground state.", "The gap in r²SCAN is typically 20 to 30% too narrow, by our tests."], "values": {"host_band_gap_eV": 5.48, "stable_charges": [3, 1, 0, -1, -2, -3], "transition_levels": [{"charges": "+3/+1", "above_valence_band_eV": 2.99, "below_conduction_band_eV": 2.49}, {"charges": "+1/0", "above_valence_band_eV": 4.0, "below_conduction_band_eV": 1.48}, {"charges": "0/-1", "above_valence_band_eV": 4.01, "below_conduction_band_eV": 1.47}, {"charges": "-1/-2", "above_valence_band_eV": 4.16, "below_conduction_band_eV": 1.32}, {"charges": "-2/-3", "above_valence_band_eV": 4.64, "below_conduction_band_eV": 0.84}], "formation_energy_with_fermi_level_at_valence_band_top_eV": {"+3": -5.82, "+2": -2.63, "+1": 0.16, "0": 4.16, "-1": 8.18, "-2": 12.34, "-3": 16.98}, "formation_energy_with_fermi_level_in_mid_gap_eV": 2.4, "growth_for_these_energies": {"favours_the_defect": "most", "chemical_potentials_from_elements_at_0_K_eV": {"Ga": 0.0}, "in_equilibrium_with": ["elemental Ga"]}, "opposite_growth": {"chemical_potentials_from_elements_at_0_K_eV": {"Ga": -4.15}, "in_equilibrium_with": ["O₂ gas at 1000 K and 1 bar", "solid La₂O₃ from the Materials Project"], "adds_to_formation_energy_eV": 4.15}, "unpaired_electrons": {"+3": 0, "+1": 0, "0": 1, "-1": 0, "-2": 1, "-3": 0}, "capture_of_a_carrier": {"charge_before": 1, "captures": "hole", "zero_phonon_line_eV": 2.8, "relaxation_energy_eV": 1.21, "mean_phonon_energy_meV": 50, "huang_rhys_factor": null, "classical_barrier_to_nonradiative_capture_eV": null, "emission_peak_if_radiative_eV": 1.59, "emission_width_at_300_K_eV": 0.67}}, "structure": {"cell": {"a": 9.404, "b": 11.829, "c": 5.684}, "sites": [["La", "4a", 0, 0.1053, 0], ["La", "8b", 0.1937, 0.3929, 0.0375], ["Ga", "4a", 0, 0.3085, 0.5752], ["O", "4a", 0, 0.286, 0.2537], ["O", "4a", 0, 0.4547, 0.6992], ["O", "8b", 0.1516, 0.2402, 0.7365], ["O", "8b", 0.159, 0.0114, 0.2719]], "relaxed_in": "r²SCAN", "starting_structure": "a calculated one from the Materials Project"}, "ground_state": {"method": "r²SCAN", "program": "our DFT code", "energy_above_hull_meV_per_atom": 0, "magnetic_order": "none"}, "notes_on_the_results": {"notes": ["Aligned by the mean electrostatic potential, HSE06's valence-band top lies 0.68 eV below r²SCAN's, and its conduction-band bottom 0.35 eV above r²SCAN's, whose gap is 4.45 eV with the supercell's settings. Unless it is said below, a deep level stays put while those edges move, so its depth changes by that edge's shift.", "The formation energies and levels are from single points in our DFT code with r²SCAN, at the same k-point, on the structures that VASP relaxed: the perfect cell's and the defect's at charges of +3, +2, +1, 0, −1, −2 and −3. The elements' energies are our DFT code's too, as the chemical potentials are. The structures, the spins, the orbitals that decide which states count and the relaxation that follows a capture are VASP's. So are r²SCAN's own gap and band edges above, and the energy by which the perfect crystal traps a carrier, which therefore compares only roughly with the energies here.", "The level (+3/+1) takes more than one electron at once (negative U), and there the charge +2 lies 0.19 eV higher.", "At a charge of +3, it has 5 O at 1.88 to 2.05 Å, and one O atom has moved 0.8 Å towards it. At a charge of +1, it has 3 O at 1.93 to 2.26 Å. At a charge of 0, with one unpaired electron and 35% of the atoms' spin on one Ga, it has 2 O at 1.91 to 2.00 Å, and one O atom has moved 0.8 Å off its site. At a charge of −1, it has 2 O at 1.85 to 2.17 Å, and one O atom has moved 1.1 Å away from it. At a charge of −2, with one unpaired electron and 47% of the atoms' spin on two Ga, it has 2 O at 1.88 to 2.24 Å, and one O atom has moved 1.2 Å away from it.", "At a charge of +1 the defect can capture a hole from the valence-band top, which frees 2.80 eV. The atoms then move, by 3.5 amu^½ Å in mass-weighted distance, and give 1.21 eV to phonons, so the emission peaks at 1.59 eV. Of that relaxation, 0.35 eV is the correction for the cell's size, mostly for the ions' polarisation beyond it. The motion and its forces are only those within the cell. By the forces that set off that motion, the phonons' mean energy is 50 meV. That makes the band 0.58 eV wide at half its height in the cold, and 0.67 eV at 300 K. The classical barrier to capture and the Huang–Rhys factor are too sensitive to the small forces that were left on the initial structure to be given. Any error in HSE06's gap passes into these energies. This capture is at the level (+2/+1), 2.80 eV above the valence-band top and 2.68 eV below the conduction-band bottom. That isn't among the levels above, since the state at a charge of +2 misses being stable by 0.19 eV where it comes nearest. In that state, with one unpaired electron and 41% of the atoms' spin on one Ga, it has 3 O at 1.90 to 1.96 Å. Stiff modes rule the phonons' mean energy, so a Huang–Rhys factor made from it would be a lower bound. The hole is taken from its band's edge, though by this method it first traps itself in this crystal, by 0.64 eV, which would lower the zero-phonon line by as much. In our tests in GaN, this method's emission peaks were 0.15 to 0.9 eV too low.", "At a charge of −3 at least one starting structure didn't settle, or rearranged the whole cell, and is left out. Much of the conduction-band bottom lies on La, whose 4f levels r²SCAN misplaces, so the defect's levels are less sure than usual. At charges of −1, −2 and −3, besides the usual starting structures, three of the structures began with this Ga in the void that it takes at a charge of +1, and two in other voids that were used for the positive charges. In r²SCAN the best structure at −1 and −3 came from such a starting structure. Each new best structure was then relaxed at the charges beside its own too, and that led to the best at 0, −1 and −2. At 0, −1, −2 and −3, r²SCAN relaxed more than one structure, and the first was kept unless another lay over 0.05 eV lower, both with and without the size correction.", "O₂ is taken as no richer than at 1000 K and 1 bar, and all else is at 0 K. With the Fermi level less than 1.94 eV above the valence-band top its energy is below zero, so it would form until it had pushed the Fermi level back.", "The charges 0 and −1 are stable by 0.08 eV at most, which is within this method's error, so they may not all be stable. Its structure at a charge of −3 isn't described here, and may differ by bonds that are broken or made. Each charge's spin was chosen at a k-point that splits degenerate levels, and in PBEsol unless another came close there, so a higher one may be the true one. Only its likeliest places were calculated, so a lower one may have been missed. Only the nearest neighbours are listed, so longer bonds may be left out. HSE06 often makes so wide a gap too narrow, by a few tenths of an eV or, in the widest, by over 2 eV, so levels may lie further from one edge or both than is given, and one just inside the true gap may be missed. The edges' error also passes into the formation energies of charged states, and of those with a shallow or localised carrier."]}, "run_times": {"this_property": ["Our DFT code, r²SCAN single point, 9 runs: from 17 s (20 atoms, 32 k-points) to 62 s (61 atoms, 1 k-point, spin-polarised, charged cell) on 4 vCPUs, summing to 5.0 min.", "Our DFT code, HSE06 single point with band energies (20 atoms, 16 k-points, bands at 1 k-point): 1.8 min on 16 vCPUs (AMD EPYC).", "Our DFT code, r²SCAN single point with band energies (20 atoms, 54 k-points, bands at 4 k-points): 24 s on 4 vCPUs (AMD EPYC).", "Our DFT code, r²SCAN DFPT Γ-point phonons, permittivity and Born charges with their ground state (20 atoms, 32 k-points, further k-points of its own for the field's response): 55 s on 16 vCPUs (AMD EPYC).", "pydefect, finite-size charge corrections, 42 runs: 2 to 5 s each on 4 vCPUs, summing to 1.9 min.", "Its runs, timed or not, include those on the perfect crystal, and any on an element, but not those behind its hull of competing phases."]}}